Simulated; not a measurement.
{"formula": "RbCuSb2Se4·H2O", "space_group": "Pnma", "property": "refractive index and optical absorption", "method": {"name": "r²SCAN by independent particles, moved to HSE06's gap, without excitons, local fields, phonons or spin–orbit coupling", "program": "dft", "known_error": "In our tests on 54 crystals with direct gaps over 1.2 eV, it missed the refractive index measured below the gap by 3% on average, while Abbe numbers were about a quarter too high, and absorption near the edge was often only half the measured."}, "notes": ["The onsets share the error of HSE06's gap. In our tests on 80 compounds of Cu or Ag, HSE06 missed the measured gap by 0.35 eV on average, and was usually too narrow.", "The remaining notes are on the crystal's structure and ground state.", "r²SCAN puts Cu's and Ag's filled d levels too high, so such a compound's gap is typically 0.6 to 1.1 eV too narrow, and can close."], "caution": "Some of these results are doubtful; see the notes after them.", "structure": {"cell": {"a": 11.113, "b": 4.08, "c": 21.543}, "sites": [["Rb", "4c", 0.1405, 0.25, 0.0805], ["Cu", "4c", 0.0964, 0.25, 0.2761], ["Sb", "4c", 0.1245, 0.25, 0.7625], ["Sb", "4c", 0.4628, 0.25, 0.9196], ["O", "4c", 0.0785, 0.25, 0.947], ["H", "8d", 0.1164, 0.0669, 0.9255], ["Se", "4c", 0.1426, 0.25, 0.5039], ["Se", "4c", 0.2922, 0.25, 0.3364], ["Se", "4c", 0.4011, 0.25, 0.7097], ["Se", "4c", 0.4281, 0.25, 0.1506]], "relaxed_in": "r²SCAN", "starting_structure": "a calculated one from the Materials Project"}, "values": {"refractive_index_at_long_wavelengths": 3.13, "electronic_permittivity": 9.82, "refractive_index_at_589_nm": 3.86, "refractive_index_at_589_nm_by_polarisation": {"along a": 3.23, "along b": 4.44, "along c": 3.81}, "birefringence_at_long_wavelengths": 0.562, "birefringence_at_589_nm": 1.209, "abbe_number": null, "onset_of_direct_absorption_at_1_per_μm_eV": 1.42, "onset_above_band_gap_eV": 0.42, "onset_of_direct_absorption_at_10_per_μm_eV": 2.1, "direct_absorption_at_589_nm_per_μm": 10, "efficiency_of_an_ideal_solar_cell_0.5_μm_thick_by_direct_absorption_percent": 22.1}, "ground_state": {"method": "r²SCAN", "program": "dft", "energy_above_hull_meV_per_atom": 12, "magnetic_order": "none"}, "notes_on_the_results": {"notes": ["Every transition is moved up by 0.58 eV, which makes the least direct gap 1.00 eV, as in HSE06. That is also its band gap.", "The transition across r²SCAN's least direct gap, at Γ, is weak: its Kane energy 2|p|²/m is 0.02 eV, as a mean over polarisations (0.00 along a, 0.07 along b and 0.00 along c). The first transition at that point whose mean Kane energy is 1 eV or more lies 0.71 eV higher.", "Direct absorption that is under 1 per μm, but can still matter in a thick piece, begins at the least direct gap of 1.00 eV.", "The polarisations' onsets lie close together: their spread, from where one reaches 1 per μm to where all do, is 0.06 eV.", "Up to 8 eV, the mean ε₂, smoothed by 0.1 eV, has peaks of 13 at 3.2 eV and 11 at 4.3 eV.", "Light of 589 nm lies above the direct gap, so the index there is the real part of a complex one, which we haven't tested and which can change fast with the wavelength. The mean index rises by 0.2003 from 656 to 486 nm, for an Abbe number of 14.3, which doesn't count, since the crystal absorbs at or near those wavelengths.", "Sunlight (AM1.5G) offers 48.3 mA/cm² above the band gap of 1.00 eV, of which a film 500 nm thick on a mirror, with no reflection at its front, absorbs 34.3. With only the radiative loss of a perfect absorber with that gap, a film's efficiency would be 22.1%. That is as uncertain as the absorption near the edge.", "The shift exceeds the gap that it corrects, so the strength of the absorption near the edge is uncertain. If p, d or f levels of Sb form a band edge, spin–orbit coupling mixes them, which can brighten a weak or forbidden transition, though not one that parity forbids.", "Spin–orbit coupling, which is left out, narrows the least direct gap by 0.06 eV, and may move the onsets by as much."]}, "run_times": {"this_property": ["HSE06 single point with band energies (44 atoms, 6 k-points, bands at 3 k-points): 56 s on 32 vCPUs (Intel Xeon).", "HSE06 single point (44 atoms, 6 k-points): 33 s on 32 vCPUs (AMD EPYC).", "r²SCAN single point with independent-particle optics (44 atoms, 42 k-points, 442 bands, k·p interpolation between the k-points): 2.1 min on 16 vCPUs (AMD EPYC).", "r²SCAN single point with independent-particle optics (44 atoms, 42 k-points, 1 k-point for the optics, 54 empty bands): 73 s on 16 vCPUs (AMD EPYC).", "Together these used 1.7 vCPU-hours."]}}